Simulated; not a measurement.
{"formula": "Cs2MgNiCl6", "space_group": "P-3m1", "property": "altermagnetism and spin splitting", "method": {"name": "r²SCAN+U+rVV10 (U = 2.4 eV on Ni)", "program": "dft", "known_error": "Its classing of a given order agreed with a second analysis for all 137 antiferromagnets in our tests, so it is as sure as the calculated order and structure."}, "notes": ["These values belong to the calculated collinear order, which may well not be the real one, and another order would have others.", "The remaining notes are on the crystal's structure and ground state.", "In our tests on five chlorides and bromides, the gap in r²SCAN with a U was up to 1.5 eV too narrow.", "r²SCAN+U+rVV10 can choose the wrong magnetic order, or give one to a crystal that really has none."], "structure": {"cell": {"a": 7.156, "c": 5.998}, "sites": [["Cs", "2d", "1/3", "2/3", 0.2516], ["Mg", "1a", 0, 0, 0], ["Ni", "1b", 0, 0, 0.5], ["Cl", "6i", 0.1566, 0.8434, 0.7425]], "relaxed_in": "r²SCAN+U+rVV10 (U = 2.4 eV on Ni)", "starting_structure": "a calculated one, made by putting other elements into a structure from the Materials Project or the Crystallography Open Database and relaxing it with the learned potential PET-OMat"}, "values": {"is_altermagnet": false, "largest_spin_moment_within_a_sphere_μB": 1.67}, "ground_state": {"method": "r²SCAN+U+rVV10", "program": "dft", "energy_above_hull_meV_per_atom": 0, "magnetic_order": "antiferromagnetic"}, "notes_on_the_results": {"notes": ["In the calculated order, spins are parallel out to 6.00 Å, and opposed in 2/3 of the Ni–Ni pairs at 7.16 Å and in 2/3 at 9.34 Å. The real crystal's pattern can be another.", "It isn't an altermagnet, since a translation takes one spin's atoms to the other's, which makes the two spins' bands the same at every k-point. None of the orders that were searched is one."]}}